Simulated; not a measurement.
{"formula": "CaY2Sn9", "space_group": "P4/mmm", "property": "plasma frequency and Fermi velocity", "method": {"name": "r²SCAN", "program": "The DFT code and BoltzTraP2 26.3.1", "known_error": "In our tests on 28 metals, its plasma frequencies missed the measured ones by 13% in the median and were mostly too high, most of all in the magnets Fe and FeSn, at 1.7 and 2.6 times the measured."}, "notes": ["BoltzTraP2 interpolated the bands from 16650 irreducible k-points. The sums over the Fermi surface are at 300 K, without spin–orbit coupling. The plasma frequency is Drude's, unscreened. All electrons are taken to have one mean free path λ, which isn't calculated. Correlations that make electrons heavier are left out.", "The remaining notes are on the crystal's structure and ground state.", "r²SCAN puts grey tin, the reference for Sn, about 0.1 eV per atom too far below white tin, the metal (against the real difference in Mehl et al., arXiv:2010.07168). So a metal's formation energy can be about 0.1 eV too high for each Sn atom, as our fit to measured intermetallics also finds, with a wide scatter. That changes its energy above the hull only where elemental Sn is a competing phase."], "structure": {"cell": {"a": 4.706, "c": 14.156}, "sites": [["Ca", "1a", 0, 0, 0], ["Y", "2g", 0, 0, 0.3358], ["Sn", "1c", 0.5, 0.5, 0], ["Sn", "2e", 0, 0.5, 0.5], ["Sn", "2h", 0.5, 0.5, 0.3335], ["Sn", "4i", 0, 0.5, 0.1683]], "relaxed_in": "r²SCAN", "starting_structure": "a calculated one from the Alexandria database"}, "values": {"plasma_frequency_eV": 6.52, "rms_fermi_velocity_1e5_m_per_s": 9.46, "resistivity_times_mean_free_path_1e-16_ohm_m2": 11.6, "lowest_plasma_frequency_eV": 6.4, "highest_plasma_frequency_eV": 6.75, "resistivity_times_mean_free_path_along_best_axis_1e-16_ohm_m2": 10.7, "resistivity_times_mean_free_path_along_worst_axis_1e-16_ohm_m2": 12.1}, "ground_state": {"method": "r²SCAN", "program": "dft", "energy_above_hull_meV_per_atom": 68, "magnetic_order": "none"}, "notes_on_the_results": {"notes": ["The plasma frequency is 6.40 eV in the ab plane and 6.75 along c, with a root mean square of 6.52. On their own k-mesh, these sums have 0.48 states per eV and atom at the Fermi level.", "The resistivity times λ is 12.1 × 10⁻¹⁶ Ω m² in the ab plane and 10.7 along c, with a harmonic mean of 11.6."]}, "run_times": {"this_property": ["r²SCAN single point with band energies (12 atoms, 144 k-points, bands at 40 k-points): 25 s on 4 vCPUs (AMD EPYC).", "r²SCAN single point with band energies, 27 runs (12 atoms, 144 k-points): from 9 s (bands at 84 k-points) to 88 s (bands at 1,638 k-points) on 16 vCPUs (AMD EPYC), summing to 25 min.", "BoltzTraP2, band interpolation and Boltzmann transport, 6 runs (12 atoms, 8 bands): from 5 s (40 irreducible k-points) to 74 s (2,940 irreducible k-points) on 4 vCPUs (AMD EPYC), summing to 2.0 min.", "BoltzTraP2, band interpolation and Boltzmann transport, 2 runs (12 atoms, 8 bands): 5.4 min (8,190 irreducible k-points) and 25 min (16,650 irreducible k-points) on 32 vCPUs.", "Together these used 23 vCPU-hours."]}}